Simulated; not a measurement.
{"formula": "CrSb2", "space_group": "Pnnm", "property": "relaxed structure and ground state", "method": {"name": "r²SCAN", "program": "VASP 6.6.1", "in_general": "The crystal is relaxed with density functional theory in VASP, a plane-wave PAW code, using r²SCAN, a meta-GGA functional, with spin. DFT starts from a learned potential's guess (PET-MAD or PET-OMat) where that lies near the starting structure, and from the starting structure too where the guess goes far. A few collinear magnetic orders are tried wherever a moment survives, and the relaxation keeps the starting symmetry unless such an order lowers it. All this is at 0 K, for perfectly ordered crystals, without zero-point energy, spin–orbit coupling, a Hubbard U or long-range dispersion forces. VASP gives the energies, forces and stresses, and our own optimiser moves the atoms and the cell, with the stress corrected for the finite cutoff.", "caveats": ["In our tests r²SCAN made most magnetic metals' net moments too large, a few by over half. A weak moment can be several times too large, and even a large one may not be real.", "r²SCAN puts the magnetic metals Cr, Fe and Co too low in energy beside many of their compounds, so one that has been made can seem unstable, most of all where that element is among its competing phases. In our tests, the formation energies of CoSb, Co₂P, Zr₂Co, HfCo₂, FeGe, FeSi and Cr₃Si lay about 0.1 to 0.2 eV per atom above measured ones, but those of Pt's alloys with Cr or Fe (CrPt₃, FePt, FePt₃ and Fe₃Pt) lay about as far below."]}, "notes": ["r²SCAN puts the magnetic metals Cr, Fe and Co too low in energy beside many of their compounds, so one that has been made can seem unstable, most of all where that element is among its competing phases. In our tests, the formation energies of CoSb, Co₂P, Zr₂Co, HfCo₂, FeGe, FeSi and Cr₃Si lay about 0.1 to 0.2 eV per atom above measured ones, but those of Pt's alloys with Cr or Fe (CrPt₃, FePt, FePt₃ and Fe₃Pt) lay about as far below.", "In our tests r²SCAN made most magnetic metals' net moments too large, a few by over half. A weak moment can be several times too large, and even a large one may not be real."], "structure": {"cell": {"a": 6.081, "b": 6.955, "c": 3.329}, "sites": [["Cr", "2a", 0, 0, 0], ["Sb", "4g", 0.1769, 0.3648, 0]], "relaxed_in": "r²SCAN", "starting_structure": "a measured one from the Crystallography Open Database", "before_relaxation": {"space_group": "Pnnm", "cell": {"a": 6.027, "b": 6.874, "c": 3.272}, "sites": [["Cr", "2a", 0, 0, 0], ["Sb", "4g", 0.1764, 0.3638, 0]]}}, "values": {"volume_Å3_per_atom": 23.47, "density_g_per_cm3": 6.97, "formation_energy_eV_per_atom": -0.082, "cohesive_energy_eV_per_atom": 2.93, "band_gap_eV": 0.0, "magnetic_order": "antiferromagnetic", "net_spin_moment_μB_per_formula_unit": 0.0, "largest_atomic_spin_moment_μB": 3.08}, "measured": ["Measured at an unlisted temperature: a = 6.027 Å, b = 6.874 Å and c = 3.272 Å (Acta Chemica Scandinavica A 33, 469, 1979; COD 9012573). The relaxed volume is 3.9% larger. In the measured cell, the relaxed fractional coordinates put every atom within 0.01 Å of its measured place."], "notes_on_the_results": {"notes": ["Relaxed CrSb₂: space group Pnnm, 6 atoms in the primitive cell, 23.47 Å³ per atom, 6.97 g/cm³", "Neighbours: Cr has 6 Sb (4 at 2.74 and 2 at 2.76 Å) and 2 Cr at 3.33 Å. Sb has 3 Cr (2 at 2.74 and 1 at 2.76 Å) and 1 Sb at 2.86 Å.", "Formation energy: −0.082 eV per atom, from antiferromagnetic bcc Cr (space group Im-3m) and rhombohedral Sb (space group R-3m).", "Magnetism: antiferromagnetic, with no net moment. Spins are opposed in all of the Cr–Cr pairs at 3.33 Å. The spins form alternating (011) layers, 3.0 Å apart. The moments within atomic spheres, whose radii are about 0.4 of each atom's shortest bond and so grow with it, are Cr ±3.08, Sb ±0.06 μB.", "This is the lowest state found from 13 collinear starts. On the structure relaxed from parallel spins, rougher runs with fewer k-points give the states these energies in meV per Cr, by the share of Cr–Cr pairs that are opposed: all at 3.44 Å, half at 6.04 Å, half at 6.91 Å and half at 6.95 Å, −41; this order (all at 3.44 Å, none at 6.04 Å, half at 6.91 Å and all at 6.95 Å), −41; all at 3.44 Å, all at 6.04 Å, half at 6.91 Å and 1/3 at 6.95 Å, −40; all at 3.44 Å, half at 6.04 Å, half at 6.91 Å and 1/3 at 6.95 Å, −36; parallel, 0. With each relaxed and with the full k-points, this state lies 68 meV per Cr below parallel spins. The order that is lowest in the list ends 12.2 meV per Cr above this one. The list leaves out further states, from −35 up.", "This order strains the crystal by up to 0.4% and shifts atoms by up to 0.02 Å, which is averaged out in the structure above.", "Band gap (r²SCAN): none, as the valence and conduction bands overlap, by at least 0.34 eV. The density of states at the Fermi level, averaged over about 0.1 eV, is 0.24 per eV per atom."]}, "run_times": {"this_calculation": ["VASP, r²SCAN single point, 11 runs (spin-polarised, light settings): from 1.7 min (6 atoms, 32 k-points) to 29 min (12 atoms, 84 k-points) on 4 vCPUs, summing to 76 min.", "VASP, r²SCAN single point, 14 runs (spin-polarised): from 2.7 min (6 atoms, 320 k-points) to 89 min (24 atoms, 72 k-points, light settings) on 16 vCPUs, summing to 4.9 h.", "VASP, r²SCAN single point (24 atoms, 96 k-points, spin-polarised): 57 min on 32 vCPUs (AMD EPYC).", "The learned potential PET-OMat, finite-difference Hessian to precondition DFT's relaxation, 8 runs: from 8 s (6 atoms) to 11 s (24 atoms) on 4 vCPUs, summing to 74 s.", "VASP, r²SCAN relaxation, 5 runs (spin-polarised): from 7.3 min (6 atoms, 320 k-points, 4 steps) to 47 min (12 atoms, 72 k-points, 5 steps) on 16 vCPUs, summing to 2.2 h.", "VASP, r²SCAN relaxation, 3 runs (spin-polarised): from 35 min (12 atoms, 192 k-points, 4 steps) to 91 min (24 atoms, 48 k-points, 4 steps) on 32 vCPUs, summing to 2.7 h.", "VASP, r²SCAN single point with band energies (12 atoms, 192 k-points, bands at 197 k-points, spin-polarised): 36 min on 32 vCPUs (Intel Xeon).", "Together these used 255 vCPU-hours."]}}